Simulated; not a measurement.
{"material": "amorphous Zn₀.₆Ti₀.₄O₁.₄ on GaN", "family": "amorphous insulators on GaN and silicon carbide", "design": {"channel": "GaN", "host": "Zn", "guest": "Ti", "share": 0.4, "nitrogen": 0}, "what": "one periodic stack of amorphous Zn₀.₆Ti₀.₄O₁.₄ and GaN(0001), with two interfaces", "formula": "Ga120Ti21Zn32H18N120O83", "method": "Quenched from the melt with the learned potential PET-MAD, and partly relaxed in r²SCAN with the channel's inner planes held. The barriers use this stack's line-up, HSE06 edges for the channel, and dielectric-dependent PBE0 edges for the vibrating glass. The channel is two mirrored halves, whose backs are capped with hydrogen and face each other across a gap.", "check_against_measurements": {"summary": "Barriers for holes were compared with 18 photoemission values from three groups, mostly of simple oxides on GaN. A change of insulator within one group's values was 0.63 eV off, against 1.03 eV for predicting no change, but among the metal oxides alone it was hardly better than predicting no change. Barriers for electrons failed the same check (1.6 eV off, no better than no change), and oxynitrides, the interface's own dipole and the other properties are unchecked.", "properties": {"barrier for holes": {"bar": "missed, with an error in a change of 0.63 eV, where 0.5 was allowed and predicting no change gives 1.03", "least_change_taken_as_resolved": "0.65 eV"}}, "failed": {"barrier for electrons": "an error in a change of 1.63 eV, against a bar of 0.50 and 1.60 for predicting no change"}}, "known_limit": "Against 12 measured cases on GaN and SiC, ten of this method's conduction edges were within about 0.8 eV, as often high as low. MgO's was about 3 eV too low, and that of an oxide of Al and Ti 1.5 eV too high. So a change in the barrier for electrons between insulators was no better than predicting none.", "caveats": ["By our own rule, a cell is partly crystallised if its cations' strongest Bragg peak is over half a perfect crystal's. Glassy ones have 0.15 to 0.4 of it, and some lie between.", "The hybrid's gaps of these glasses can miss those of real films by about 2 eV either way. Silica's is 9.9 eV against a measured 8.9 (Afanas'ev and Stesmans, 2000), and MgO's barriers on GaN are 2.3 eV for holes and 0.1 for electrons, against a measured 1.2 and 2.8 (Supardan and colleagues, 2019)."], "against_photoemission": "This very pair wasn't compared. In the check's ZnO on GaN, the barrier for holes is 0.71 eV below one group's measured value. This design may miss by another amount.", "quench_ps": 14.4, "partly_crystallised": false, "strongest_bragg_peak_of_the_cations": 0.45, "barriers_ev": {"electrons": 0.58, "holes": 1.063}, "r2scan_gap_at_one_k_point_ev": 2.374, "largest_force_left_ev_angstrom": 0.11, "structure_from_learned_potential": {"lattice_angstrom": [[9.567, 5.524, 0.0], [-9.567, 5.524, 0.0], [0.0, 0.0, 46.226]], "sites_fractional": [["Ga", 0.9964, 0.4983, 0.6068], ["Ga", 0.163, 0.8328, 0.6086], ["Ga", 0.9971, 0.998, 0.6063], ["Ga", 0.1625, 0.3304, 0.6073], ["Ga", 0.3334, 0.6679, 0.6064], ["Ga", 0.334, 0.168, 0.6063], ["Ga", 0.4968, 0.4964, 0.6053], ["Ga", 0.6639, 0.8331, 0.6055], ["Ga", 0.4987, 0.9978, 0.6071], ["Ga", 0.663, 0.3307, 0.6057], ["Ga", 0.8308, 0.6654, 0.6074], ["Ga", 0.8311, 0.1692, 0.608], ["N", 0.1644, 0.6664, 0.5936], ["N", 0.3314, 0.9981, 0.5941], ["N", 0.1646, 0.164, 0.5928], ["N", 0.3296, 0.4988, 0.5934], ["N", 0.4984, 0.8331, 0.5921], ["N", 0.4988, 0.3316, 0.5915], ["N", 0.6653, 0.6665, 0.5929], ["N", 0.8318, 0.002, 0.5934], ["N", 0.6642, 0.1644, 0.5928], ["N", 0.8303, 0.4992, 0.5931], ["N", 0.9971, 0.8315, 0.5931], ["N", 0.9968, 0.3327, 0.5929], ["Ga", 0.1662, 0.6668, 0.5513], ["Ga", 0.3331, 0.9995, 0.5514], ["Ga", 0.1665, 0.1665, 0.5509], ["Ga", 0.3325, 0.4997, 0.551], ["Ga", 0.4997, 0.8334, 0.5504], ["Ga", 0.4999, 0.3329, 0.5501], ["Ga", 0.6671, 0.6668, 0.5508], ["Ga", 0.8335, 0.0008, 0.551], ["Ga", 0.6666, 0.1661, 0.5509], ["Ga", 0.8331, 0.5001, 0.5509], ["Ga", 0.9999, 0.8329, 0.551], ["Ga", 0.9994, 0.333, 0.551], ["N", 0.0, 0.5, 0.5369], ["N", 0.1667, 0.8333, 0.5369], ["N", 0.0, 0.0, 0.5369], ["N", 0.1667, 0.3333, 0.5369], ["N", 0.3333, 0.6667, 0.5369], ["N", 0.3333, 0.1667, 0.5369], ["N", 0.5, 0.5, 0.5369], ["N", 0.6667, 0.8333, 0.5369], ["N", 0.5, 0.0, 0.5369], ["N", 0.6667, 0.3333, 0.5369], ["N", 0.8333, 0.6667, 0.5369], ["N", 0.8333, 0.1667, 0.5369], ["Ga", 0.0, 0.5, 0.4946], ["Ga", 0.1667, 0.8333, 0.4946], ["Ga", 0.0, 0.0, 0.4946], ["Ga", 0.1667, 0.3333, 0.4946], ["Ga", 0.3333, 0.6667, 0.4946], ["Ga", 0.3333, 0.1667, 0.4946], ["Ga", 0.5, 0.5, 0.4946], ["Ga", 0.6667, 0.8333, 0.4946], ["Ga", 0.5, 0.0, 0.4946], ["Ga", 0.6667, 0.3333, 0.4946], ["Ga", 0.8333, 0.6667, 0.4946], ["Ga", 0.8333, 0.1667, 0.4946], ["N", 0.1667, 0.6667, 0.4807], ["N", 0.3333, 1.0, 0.4807], ["N", 0.1667, 0.1667, 0.4807], ["N", 0.3333, 0.5, 0.4807], ["N", 0.5, 0.8333, 0.4807], ["N", 0.5, 0.3333, 0.4807], ["N", 0.6667, 0.6667, 0.4807], ["N", 0.8333, 1.0, 0.4807], ["N", 0.6667, 0.1667, 0.4807], ["N", 0.8333, 0.5, 0.4807], ["N", 0.0, 0.8333, 0.4807], ["N", 1.0, 0.3333, 0.4807], ["Ga", 0.1667, 0.6667, 0.4384], ["Ga", 0.3333, 1.0, 0.4384], ["Ga", 0.1667, 0.1667, 0.4384], ["Ga", 0.3333, 0.5, 0.4384], ["Ga", 0.5, 0.8333, 0.4384], ["Ga", 0.5, 0.3333, 0.4384], ["Ga", 0.6667, 0.6667, 0.4384], ["Ga", 0.8333, 1.0, 0.4384], ["Ga", 0.6667, 0.1667, 0.4384], ["Ga", 0.8333, 0.5, 0.4384], ["Ga", 0.0, 0.8333, 0.4384], ["Ga", 1.0, 0.3333, 0.4384], ["N", 0.0, 0.5, 0.4246], ["N", 0.1667, 0.8333, 0.4246], ["N", 0.0, 0.0, 0.4246], ["N", 0.1667, 0.3333, 0.4246], ["N", 0.3333, 0.6667, 0.4246], ["N", 0.3333, 0.1667, 0.4246], ["N", 0.5, 0.5, 0.4246], ["N", 0.6667, 0.8333, 0.4246], ["N", 0.5, 0.0, 0.4246], ["N", 0.6667, 0.3333, 0.4246], ["N", 0.8333, 0.6667, 0.4246], ["N", 0.8333, 0.1667, 0.4246], ["Ga", 0.0, 0.5, 0.3822], ["Ga", 0.1667, 0.8333, 0.3822], ["Ga", 0.0, 0.0, 0.3822], ["Ga", 0.1667, 0.3333, 0.3822], ["Ga", 0.3333, 0.6667, 0.3822], ["Ga", 0.3333, 0.1667, 0.3822], ["Ga", 0.5, 0.5, 0.3822], ["Ga", 0.6667, 0.8333, 0.3822], ["Ga", 0.5, 0.0, 0.3822], ["Ga", 0.6667, 0.3333, 0.3822], ["Ga", 0.8333, 0.6667, 0.3822], ["Ga", 0.8333, 0.1667, 0.3822], ["N", 0.1667, 0.6667, 0.3684], ["N", 0.3333, 1.0, 0.3684], ["N", 0.1667, 0.1667, 0.3684], ["N", 0.3333, 0.5, 0.3684], ["N", 0.5, 0.8333, 0.3684], ["N", 0.5, 0.3333, 0.3684], ["N", 0.6667, 0.6667, 0.3684], ["N", 0.8333, 1.0, 0.3684], ["N", 0.6667, 0.1667, 0.3684], ["N", 0.8333, 0.5, 0.3684], ["N", 0.0, 0.8333, 0.3684], ["N", 1.0, 0.3333, 0.3684], ["H", 0.3333, 1.0, 0.3463], ["H", 0.1667, 0.1667, 0.3463], ["H", 0.3333, 0.5, 0.3463], ["H", 0.5, 0.8333, 0.3463], ["H", 0.6667, 0.6667, 0.3463], ["H", 0.6667, 0.1667, 0.3463], ["H", 0.8333, 0.5, 0.3463], ["H", 0.0, 0.8333, 0.3463], ["H", 1.0, 0.3333, 0.3463], ["Ga", 0.0058, 0.5043, 0.0011], ["Ga", 0.1707, 0.833, 0.9985], ["Ga", 0.0022, 0.0032, 0.0004], ["Ga", 0.1698, 0.3345, 0.001], ["Ga", 0.3355, 0.6683, 0.0009], ["Ga", 0.3343, 0.1683, 0.0001], ["Ga", 0.5053, 0.5017, 0.0007], ["Ga", 0.6668, 0.8327, 0.999], ["Ga", 0.5081, 0.0036, 0.9994], ["Ga", 0.6703, 0.3347, 0.9999], ["Ga", 0.8362, 0.6687, 0.0], ["Ga", 0.8385, 0.1729, 0.0007], ["N", 0.1707, 0.6701, 0.0147], ["N", 0.3371, 0.0016, 0.0123], ["N", 0.1681, 0.1674, 0.0145], ["N", 0.3368, 0.5009, 0.0138], ["N", 0.5033, 0.8341, 0.0139], ["N", 0.5015, 0.3333, 0.014], ["N", 0.6701, 0.6697, 0.0141], ["N", 0.8334, 0.0007, 0.0128], ["N", 0.6718, 0.1699, 0.0146], ["N", 0.8374, 0.5031, 0.0135], ["N", 0.0047, 0.8369, 0.0129], ["N", 0.0051, 0.3369, 0.0148], ["Ga", 0.1674, 0.6675, 0.0564], ["Ga", 0.3339, 1.0, 0.0553], ["Ga", 0.167, 0.1668, 0.0565], ["Ga", 0.3339, 0.5002, 0.0562], ["Ga", 0.5008, 0.8336, 0.056], ["Ga", 0.5003, 0.3332, 0.0561], ["Ga", 0.6671, 0.6674, 0.0561], ["Ga", 0.8328, 0.9998, 0.0557], ["Ga", 0.6671, 0.167, 0.0562], ["Ga", 0.8337, 0.5003, 0.056], ["Ga", 0.001, 0.8337, 0.0556], ["Ga", 0.0005, 0.3337, 0.0566], ["N", 0.0, 0.5, 0.07], ["N", 0.1667, 0.8333, 0.07], ["N", 0.0, 0.0, 0.07], ["N", 0.1667, 0.3333, 0.07], ["N", 0.3333, 0.6667, 0.07], ["N", 0.3333, 0.1667, 0.07], ["N", 0.5, 0.5, 0.07], ["N", 0.6667, 0.8333, 0.07], ["N", 0.5, 0.0, 0.07], ["N", 0.6667, 0.3333, 0.07], ["N", 0.8333, 0.6667, 0.07], ["N", 0.8333, 0.1667, 0.07], ["Ga", 0.0, 0.5, 0.1124], ["Ga", 0.1667, 0.8333, 0.1124], ["Ga", 0.0, 0.0, 0.1124], ["Ga", 0.1667, 0.3333, 0.1124], ["Ga", 0.3333, 0.6667, 0.1124], ["Ga", 0.3333, 0.1667, 0.1124], ["Ga", 0.5, 0.5, 0.1124], ["Ga", 0.6667, 0.8333, 0.1124], ["Ga", 0.5, 0.0, 0.1124], ["Ga", 0.6667, 0.3333, 0.1124], ["Ga", 0.8333, 0.6667, 0.1124], ["Ga", 0.8333, 0.1667, 0.1124], ["N", 0.1667, 0.6667, 0.1262], ["N", 0.3333, 1.0, 0.1262], ["N", 0.1667, 0.1667, 0.1262], ["N", 0.3333, 0.5, 0.1262], ["N", 0.5, 0.8333, 0.1262], ["N", 0.5, 0.3333, 0.1262], ["N", 0.6667, 0.6667, 0.1262], ["N", 0.8333, 1.0, 0.1262], ["N", 0.6667, 0.1667, 0.1262], ["N", 0.8333, 0.5, 0.1262], ["N", 0.0, 0.8333, 0.1262], ["N", 1.0, 0.3333, 0.1262], ["Ga", 0.1667, 0.6667, 0.1686], ["Ga", 0.3333, 1.0, 0.1686], ["Ga", 0.1667, 0.1667, 0.1686], ["Ga", 0.3333, 0.5, 0.1686], ["Ga", 0.5, 0.8333, 0.1686], ["Ga", 0.5, 0.3333, 0.1686], ["Ga", 0.6667, 0.6667, 0.1686], ["Ga", 0.8333, 1.0, 0.1686], ["Ga", 0.6667, 0.1667, 0.1686], ["Ga", 0.8333, 0.5, 0.1686], ["Ga", 0.0, 0.8333, 0.1686], ["Ga", 1.0, 0.3333, 0.1686], ["N", 0.0, 0.5, 0.1824], ["N", 0.1667, 0.8333, 0.1824], ["N", 0.0, 0.0, 0.1824], ["N", 0.1667, 0.3333, 0.1824], ["N", 0.3333, 0.6667, 0.1824], ["N", 0.3333, 0.1667, 0.1824], ["N", 0.5, 0.5, 0.1824], ["N", 0.6667, 0.8333, 0.1824], ["N", 0.5, 0.0, 0.1824], ["N", 0.6667, 0.3333, 0.1824], ["N", 0.8333, 0.6667, 0.1824], ["N", 0.8333, 0.1667, 0.1824], ["Ga", 0.0, 0.5, 0.2247], ["Ga", 0.1667, 0.8333, 0.2247], ["Ga", 0.0, 0.0, 0.2247], ["Ga", 0.1667, 0.3333, 0.2247], ["Ga", 0.3333, 0.6667, 0.2247], ["Ga", 0.3333, 0.1667, 0.2247], ["Ga", 0.5, 0.5, 0.2247], ["Ga", 0.6667, 0.8333, 0.2247], ["Ga", 0.5, 0.0, 0.2247], ["Ga", 0.6667, 0.3333, 0.2247], ["Ga", 0.8333, 0.6667, 0.2247], ["Ga", 0.8333, 0.1667, 0.2247], ["N", 0.1667, 0.6667, 0.2386], ["N", 0.3333, 1.0, 0.2386], ["N", 0.1667, 0.1667, 0.2386], ["N", 0.3333, 0.5, 0.2386], ["N", 0.5, 0.8333, 0.2386], ["N", 0.5, 0.3333, 0.2386], ["N", 0.6667, 0.6667, 0.2386], ["N", 0.8333, 1.0, 0.2386], ["N", 0.6667, 0.1667, 0.2386], ["N", 0.8333, 0.5, 0.2386], ["N", 0.0, 0.8333, 0.2386], ["N", 1.0, 0.3333, 0.2386], ["H", 0.3333, 1.0, 0.2606], ["H", 0.1667, 0.1667, 0.2606], ["H", 0.3333, 0.5, 0.2606], ["H", 0.5, 0.8333, 0.2606], ["H", 0.6667, 0.6667, 0.2606], ["H", 0.6667, 0.1667, 0.2606], ["H", 0.8333, 0.5, 0.2606], ["H", 0.0, 0.8333, 0.2606], ["H", 1.0, 0.3333, 0.2606], ["O", 0.2901, 0.5713, 0.7434], ["O", 0.5147, 0.6221, 0.9113], ["Zn", 0.033, 0.1806, 0.8396], ["Zn", 0.579, 0.4419, 0.7307], ["Zn", 0.4975, 0.9114, 0.7873], ["Zn", 0.1629, 0.1585, 0.661], ["Zn", 0.338, 0.4836, 0.7766], ["O", 0.1164, 0.9841, 0.7565], ["Zn", 0.7395, 0.7382, 0.7246], ["O", 0.8874, 0.3549, 0.9109], ["Zn", 0.2035, 0.1596, 0.7789], ["Zn", 0.8244, 0.7343, 0.874], ["O", 0.0082, 0.0284, 0.9595], ["O", 0.0497, 0.6024, 0.6981], ["O", 0.8215, 0.1708, 0.6487], ["O", 0.0516, 0.1669, 0.7993], ["O", 0.7415, 0.2487, 0.8607], ["O", 0.5612, 0.6039, 0.7414], ["O", 0.786, 0.3121, 0.6967], ["Zn", 0.2021, 0.8824, 0.766], ["Ti", 0.4582, 0.6205, 0.8413], ["O", 0.1352, 0.0125, 0.9138], ["Ti", 0.7155, 0.0033, 0.7293], ["O", 0.3029, 0.833, 0.7908], ["Ti", 0.6974, 0.0742, 0.8317], ["O", 0.6784, 0.4026, 0.8084], ["O", 0.504, 0.1914, 0.6895], ["Zn", 0.6878, 0.5653, 0.825], ["O", 0.8332, 0.7373, 0.8086], ["O", 0.5087, 0.4875, 0.6444], ["O", 0.864, 0.1953, 0.9606], ["O", 0.5462, 0.0046, 0.9611], ["Zn", 0.8365, 0.4089, 0.8318], ["Zn", 0.6515, 0.6507, 0.665], ["O", 0.1789, 0.5013, 0.9179], ["O", 0.517, 0.5083, 0.9606], ["O", 0.1564, 0.8039, 0.9589], ["O", 0.1109, 0.6872, 0.7509], ["O", 0.5736, 0.109, 0.8031], ["O", 0.6682, 0.8245, 0.9571], ["O", 0.036, 0.188, 0.7456], ["O", 0.3466, 0.7019, 0.646], ["O", 0.7461, 0.0676, 0.9103], ["O", 0.6522, 0.4889, 0.6895], ["Zn", 0.7767, 0.8549, 0.7925], ["Ti", 0.9937, 0.282, 0.7814], ["O", 0.1441, 0.8215, 0.6483], ["O", 0.1341, 0.3044, 0.646], ["Ti", 0.6275, 0.1617, 0.6727], ["O", 0.3365, 0.7941, 0.9114], ["O", 0.6604, 0.3224, 0.9609], ["Ti", 0.8641, 0.1994, 0.8864], ["O", 0.314, 0.1831, 0.9597], ["Zn", 0.9985, 0.3365, 0.6661], ["Zn", 0.1662, 0.6697, 0.6633], ["Zn", 0.5071, 0.3229, 0.9422], ["O", 0.3733, 0.2174, 0.8019], ["Ti", 0.1141, 0.5367, 0.7268], ["Zn", 0.0039, 0.812, 0.935], ["O", 0.6209, 0.6366, 0.8586], ["Zn", 0.3738, 0.8481, 0.8715], ["O", 0.8269, 0.663, 0.648], ["Ti", 0.5388, 0.1685, 0.8738], ["O", 0.6572, 0.9172, 0.8093], ["O", 0.0317, 0.2132, 0.9123], ["O", 0.9876, 0.493, 0.647], ["O", 0.4747, 0.5796, 0.8053], ["Ti", 0.2122, 0.3038, 0.7187], ["Ti", 0.0165, 0.359, 0.9389], ["Zn", 0.9743, 0.715, 0.8297], ["Zn", 0.6763, 0.1749, 0.9408], ["O", 0.968, 0.4029, 0.7493], ["O", 0.3566, 0.4473, 0.8582], ["Ti", 0.1692, 0.0041, 0.8751], ["O", 0.8601, 0.253, 0.8071], ["O", 0.811, 0.9094, 0.7518], ["Zn", 0.1968, 0.3731, 0.8889], ["Ti", 0.7761, 0.3381, 0.7354], ["O", 0.8419, 0.0767, 0.8541], ["Ti", 0.9954, 0.017, 0.7304], ["O", 0.3415, 0.1977, 0.6456], ["O", 0.0523, 0.3468, 0.8607], ["O", 0.3361, 0.6691, 0.9609], ["O", 0.0213, 0.8556, 0.8592], ["O", 0.1385, 0.1241, 0.7028], ["Zn", 0.815, 0.4848, 0.6675], ["Ti", 0.4984, 0.8328, 0.6703], ["Zn", 0.1428, 0.5194, 0.8407], ["O", 0.1683, 0.3286, 0.9601], ["Zn", 0.9623, 0.6781, 0.7266], ["O", 0.5845, 0.2798, 0.751], ["O", 0.3331, 0.6839, 0.8474], ["Ti", 0.1636, 0.164, 0.9381], ["O", 0.1528, 0.4486, 0.7946], ["O", 0.5509, 0.1885, 0.9105], ["O", 0.6575, 0.8341, 0.6459], ["O", 0.6177, 0.0071, 0.6956], ["O", 0.8245, 0.7976, 0.9122], ["O", 0.652, 0.3156, 0.6457], ["Zn", 0.4857, 0.8366, 0.9408], ["Ti", 0.6846, 0.6723, 0.9364], ["Zn", 0.8301, 0.0085, 0.9409], ["O", 0.5914, 0.7461, 0.6953], ["O", 0.1778, 0.1545, 0.8573], ["O", 0.8285, 0.6844, 0.9604], ["O", 0.3698, 0.7536, 0.6998], ["O", 0.5549, 0.9997, 0.8579], ["O", 0.0344, 0.5046, 0.9613], ["Ti", 0.5478, 0.2486, 0.7903], ["O", 0.829, 0.5636, 0.8589], ["Ti", 0.4634, 0.6994, 0.7275], ["O", 0.7974, 0.5116, 0.7384], ["Zn", 0.9898, 0.8275, 0.6665], ["Zn", 0.8266, 0.0046, 0.6627], ["Ti", 0.5076, 0.4735, 0.8907], ["Zn", 0.3565, 0.2778, 0.8395], ["Zn", 0.3505, 0.5128, 0.9422], ["O", 0.5451, 0.8602, 0.7487], ["O", 0.9882, 0.9891, 0.647], ["O", 0.5161, 0.9953, 0.6474], ["O", 0.3056, 0.3269, 0.7535], ["Zn", 0.8497, 0.5057, 0.8983], ["O", 0.9289, 0.8152, 0.7085], ["O", 0.0255, 0.5787, 0.8206], ["O", 0.7545, 0.154, 0.7487], ["Zn", 0.1595, 0.6346, 0.7883], ["O", 0.5137, 0.3196, 0.8644], ["O", 0.3739, 0.3638, 0.6969], ["O", 0.3454, 0.3396, 0.9118], ["Ti", 0.4849, 0.3398, 0.6705], ["O", 0.1218, 0.3961, 0.7028], ["O", 0.0309, 0.6658, 0.9118], ["O", 0.3374, 0.0144, 0.8685], ["O", 0.8595, 0.0228, 0.7037], ["Ti", 0.1768, 0.6766, 0.9324], ["O", 0.6637, 0.503, 0.9117]]}, "structure_after_r2scan": {"lattice_angstrom": [[9.567, 5.524, 0.0], [-9.567, 5.524, 0.0], [0.0, 0.0, 46.226]], "sites_fractional": [["Ga", 0.9967, 0.499, 0.6069], ["Ga", 0.1638, 0.8338, 0.6084], ["Ga", 0.9983, 0.9988, 0.6061], ["Ga", 0.1625, 0.3319, 0.6074], ["Ga", 0.3348, 0.6696, 0.6066], ["Ga", 0.3348, 0.1695, 0.6065], ["Ga", 0.4979, 0.4975, 0.6057], ["Ga", 0.6644, 0.8344, 0.6057], ["Ga", 0.4994, 0.999, 0.6073], ["Ga", 0.6635, 0.3312, 0.6056], ["Ga", 0.8314, 0.6668, 0.6072], ["Ga", 0.8316, 0.17, 0.6081], ["N", 0.1653, 0.667, 0.5938], ["N", 0.3325, 0.9998, 0.5943], ["N", 0.1657, 0.1658, 0.593], ["N", 0.3307, 0.4999, 0.5937], ["N", 0.4994, 0.8348, 0.5922], ["N", 0.4996, 0.3328, 0.5917], ["N", 0.6656, 0.6678, 0.593], ["N", 0.8327, 0.0029, 0.5936], ["N", 0.6648, 0.165, 0.5929], ["N", 0.8308, 0.5002, 0.5932], ["N", 0.998, 0.8325, 0.593], ["N", 0.997, 0.3336, 0.593], ["Ga", 0.1664, 0.6668, 0.5513], ["Ga", 0.3332, 0.9998, 0.5515], ["Ga", 0.1667, 0.1668, 0.5509], ["Ga", 0.3326, 0.4999, 0.5511], ["Ga", 0.4999, 0.8338, 0.5505], ["Ga", 0.5, 0.3331, 0.5502], ["Ga", 0.667, 0.6669, 0.5508], ["Ga", 0.8335, 0.001, 0.551], ["Ga", 0.6666, 0.1661, 0.5509], ["Ga", 0.8332, 0.5002, 0.5509], ["Ga", 1.0, 0.8331, 0.551], ["Ga", 0.9995, 0.3332, 0.551], ["N", 0.0, 0.5, 0.5369], ["N", 0.1667, 0.8333, 0.5369], ["N", 0.0, 0.0, 0.5369], ["N", 0.1667, 0.3333, 0.5369], ["N", 0.3333, 0.6667, 0.5369], ["N", 0.3333, 0.1667, 0.5369], ["N", 0.5, 0.5, 0.5369], ["N", 0.6667, 0.8333, 0.5369], ["N", 0.5, 0.0, 0.5369], ["N", 0.6667, 0.3333, 0.5369], ["N", 0.8333, 0.6667, 0.5369], ["N", 0.8333, 0.1667, 0.5369], ["Ga", 0.0, 0.5, 0.4946], ["Ga", 0.1667, 0.8333, 0.4946], ["Ga", 0.0, 0.0, 0.4946], ["Ga", 0.1667, 0.3333, 0.4946], ["Ga", 0.3333, 0.6667, 0.4946], ["Ga", 0.3333, 0.1667, 0.4946], ["Ga", 0.5, 0.5, 0.4946], ["Ga", 0.6667, 0.8333, 0.4946], ["Ga", 0.5, 0.0, 0.4946], ["Ga", 0.6667, 0.3333, 0.4946], ["Ga", 0.8333, 0.6667, 0.4946], ["Ga", 0.8333, 0.1667, 0.4946], ["N", 0.1667, 0.6667, 0.4807], ["N", 0.3333, 1.0, 0.4807], ["N", 0.1667, 0.1667, 0.4807], ["N", 0.3333, 0.5, 0.4807], ["N", 0.5, 0.8333, 0.4807], ["N", 0.5, 0.3333, 0.4807], ["N", 0.6667, 0.6667, 0.4807], ["N", 0.8333, 1.0, 0.4807], ["N", 0.6667, 0.1667, 0.4807], ["N", 0.8333, 0.5, 0.4807], ["N", 0.0, 0.8333, 0.4807], ["N", 1.0, 0.3333, 0.4807], ["Ga", 0.1667, 0.6667, 0.4384], ["Ga", 0.3333, 1.0, 0.4384], ["Ga", 0.1667, 0.1667, 0.4384], ["Ga", 0.3333, 0.5, 0.4384], ["Ga", 0.5, 0.8333, 0.4384], ["Ga", 0.5, 0.3333, 0.4384], ["Ga", 0.6667, 0.6667, 0.4384], ["Ga", 0.8333, 1.0, 0.4384], ["Ga", 0.6667, 0.1667, 0.4384], ["Ga", 0.8333, 0.5, 0.4384], ["Ga", 0.0, 0.8333, 0.4384], ["Ga", 1.0, 0.3333, 0.4384], ["N", 0.0, 0.5, 0.4246], ["N", 0.1667, 0.8333, 0.4246], ["N", 0.0, 0.0, 0.4246], ["N", 0.1667, 0.3333, 0.4246], ["N", 0.3333, 0.6667, 0.4246], ["N", 0.3333, 0.1667, 0.4246], ["N", 0.5, 0.5, 0.4246], ["N", 0.6667, 0.8333, 0.4246], ["N", 0.5, 0.0, 0.4246], ["N", 0.6667, 0.3333, 0.4246], ["N", 0.8333, 0.6667, 0.4246], ["N", 0.8333, 0.1667, 0.4246], ["Ga", 0.0, 0.5, 0.3822], ["Ga", 0.1667, 0.8333, 0.3822], ["Ga", 0.0, 0.0, 0.3822], ["Ga", 0.1667, 0.3333, 0.3822], ["Ga", 0.3333, 0.6667, 0.3822], ["Ga", 0.3333, 0.1667, 0.3822], ["Ga", 0.5, 0.5, 0.3822], ["Ga", 0.6667, 0.8333, 0.3822], ["Ga", 0.5, 0.0, 0.3822], ["Ga", 0.6667, 0.3333, 0.3822], ["Ga", 0.8333, 0.6667, 0.3822], ["Ga", 0.8333, 0.1667, 0.3822], ["N", 0.1667, 0.6667, 0.3684], ["N", 0.3333, 1.0, 0.3684], ["N", 0.1667, 0.1667, 0.3684], ["N", 0.3333, 0.5, 0.3684], ["N", 0.5, 0.8333, 0.3684], ["N", 0.5, 0.3333, 0.3684], ["N", 0.6667, 0.6667, 0.3684], ["N", 0.8333, 1.0, 0.3684], ["N", 0.6667, 0.1667, 0.3684], ["N", 0.8333, 0.5, 0.3684], ["N", 0.0, 0.8333, 0.3684], ["N", 1.0, 0.3333, 0.3684], ["H", 0.3333, 1.0, 0.3463], ["H", 0.1667, 0.1667, 0.3463], ["H", 0.3333, 0.5, 0.3463], ["H", 0.5, 0.8333, 0.3463], ["H", 0.6667, 0.6667, 0.3463], ["H", 0.6667, 0.1667, 0.3463], ["H", 0.8333, 0.5, 0.3463], ["H", 0.0, 0.8333, 0.3463], ["H", 1.0, 0.3333, 0.3463], ["Ga", 0.0041, 0.5021, 0.001], ["Ga", 0.1689, 0.8308, 0.9985], ["Ga", 0.0007, 0.0013, 0.0004], ["Ga", 0.1678, 0.3322, 0.0011], ["Ga", 0.3336, 0.6662, 0.0009], ["Ga", 0.3325, 0.1665, 0.0001], ["Ga", 0.5035, 0.4997, 0.0007], ["Ga", 0.6647, 0.8303, 0.9989], ["Ga", 0.5062, 0.0013, 0.9995], ["Ga", 0.668, 0.3322, 0.0001], ["Ga", 0.8344, 0.667, 1.0], ["Ga", 0.8365, 0.1704, 0.0008], ["N", 0.1689, 0.6679, 0.0147], ["N", 0.3356, 0.9999, 0.0123], ["N", 0.1665, 0.1655, 0.0145], ["N", 0.3351, 0.499, 0.0138], ["N", 0.5015, 0.832, 0.014], ["N", 0.4999, 0.3316, 0.0141], ["N", 0.6686, 0.6679, 0.0142], ["N", 0.8319, 0.9986, 0.0129], ["N", 0.6702, 0.1677, 0.0146], ["N", 0.8359, 0.5012, 0.0134], ["N", 0.0032, 0.8351, 0.0129], ["N", 0.0033, 0.335, 0.0148], ["Ga", 0.1671, 0.6672, 0.0564], ["Ga", 0.3337, 0.9997, 0.0553], ["Ga", 0.1668, 0.1666, 0.0564], ["Ga", 0.3336, 0.5, 0.0561], ["Ga", 0.5006, 0.8334, 0.056], ["Ga", 0.4999, 0.333, 0.0561], ["Ga", 0.667, 0.6673, 0.0561], ["Ga", 0.8326, 0.9995, 0.0557], ["Ga", 0.667, 0.1667, 0.0563], ["Ga", 0.8335, 0.5001, 0.0559], ["Ga", 0.0008, 0.8335, 0.0556], ["Ga", 0.0004, 0.3336, 0.0565], ["N", 0.0, 0.5, 0.07], ["N", 0.1667, 0.8333, 0.07], ["N", 0.0, 0.0, 0.07], ["N", 0.1667, 0.3333, 0.07], ["N", 0.3333, 0.6667, 0.07], ["N", 0.3333, 0.1667, 0.07], ["N", 0.5, 0.5, 0.07], ["N", 0.6667, 0.8333, 0.07], ["N", 0.5, 0.0, 0.07], ["N", 0.6667, 0.3333, 0.07], ["N", 0.8333, 0.6667, 0.07], ["N", 0.8333, 0.1667, 0.07], ["Ga", 0.0, 0.5, 0.1124], ["Ga", 0.1667, 0.8333, 0.1124], ["Ga", 0.0, 0.0, 0.1124], ["Ga", 0.1667, 0.3333, 0.1124], ["Ga", 0.3333, 0.6667, 0.1124], ["Ga", 0.3333, 0.1667, 0.1124], ["Ga", 0.5, 0.5, 0.1124], ["Ga", 0.6667, 0.8333, 0.1124], ["Ga", 0.5, 0.0, 0.1124], ["Ga", 0.6667, 0.3333, 0.1124], ["Ga", 0.8333, 0.6667, 0.1124], ["Ga", 0.8333, 0.1667, 0.1124], ["N", 0.1667, 0.6667, 0.1262], ["N", 0.3333, 1.0, 0.1262], ["N", 0.1667, 0.1667, 0.1262], ["N", 0.3333, 0.5, 0.1262], ["N", 0.5, 0.8333, 0.1262], ["N", 0.5, 0.3333, 0.1262], ["N", 0.6667, 0.6667, 0.1262], ["N", 0.8333, 1.0, 0.1262], ["N", 0.6667, 0.1667, 0.1262], ["N", 0.8333, 0.5, 0.1262], ["N", 0.0, 0.8333, 0.1262], ["N", 1.0, 0.3333, 0.1262], ["Ga", 0.1667, 0.6667, 0.1686], ["Ga", 0.3333, 1.0, 0.1686], ["Ga", 0.1667, 0.1667, 0.1686], ["Ga", 0.3333, 0.5, 0.1686], ["Ga", 0.5, 0.8333, 0.1686], ["Ga", 0.5, 0.3333, 0.1686], ["Ga", 0.6667, 0.6667, 0.1686], ["Ga", 0.8333, 1.0, 0.1686], ["Ga", 0.6667, 0.1667, 0.1686], ["Ga", 0.8333, 0.5, 0.1686], ["Ga", 0.0, 0.8333, 0.1686], ["Ga", 1.0, 0.3333, 0.1686], ["N", 0.0, 0.5, 0.1824], ["N", 0.1667, 0.8333, 0.1824], ["N", 0.0, 0.0, 0.1824], ["N", 0.1667, 0.3333, 0.1824], ["N", 0.3333, 0.6667, 0.1824], ["N", 0.3333, 0.1667, 0.1824], ["N", 0.5, 0.5, 0.1824], ["N", 0.6667, 0.8333, 0.1824], ["N", 0.5, 0.0, 0.1824], ["N", 0.6667, 0.3333, 0.1824], ["N", 0.8333, 0.6667, 0.1824], ["N", 0.8333, 0.1667, 0.1824], ["Ga", 0.0, 0.5, 0.2247], ["Ga", 0.1667, 0.8333, 0.2247], ["Ga", 0.0, 0.0, 0.2247], ["Ga", 0.1667, 0.3333, 0.2247], ["Ga", 0.3333, 0.6667, 0.2247], ["Ga", 0.3333, 0.1667, 0.2247], ["Ga", 0.5, 0.5, 0.2247], ["Ga", 0.6667, 0.8333, 0.2247], ["Ga", 0.5, 0.0, 0.2247], ["Ga", 0.6667, 0.3333, 0.2247], ["Ga", 0.8333, 0.6667, 0.2247], ["Ga", 0.8333, 0.1667, 0.2247], ["N", 0.1667, 0.6667, 0.2386], ["N", 0.3333, 1.0, 0.2386], ["N", 0.1667, 0.1667, 0.2386], ["N", 0.3333, 0.5, 0.2386], ["N", 0.5, 0.8333, 0.2386], ["N", 0.5, 0.3333, 0.2386], ["N", 0.6667, 0.6667, 0.2386], ["N", 0.8333, 1.0, 0.2386], ["N", 0.6667, 0.1667, 0.2386], ["N", 0.8333, 0.5, 0.2386], ["N", 0.0, 0.8333, 0.2386], ["N", 1.0, 0.3333, 0.2386], ["H", 0.3333, 1.0, 0.2606], ["H", 0.1667, 0.1667, 0.2606], ["H", 0.3333, 0.5, 0.2606], ["H", 0.5, 0.8333, 0.2606], ["H", 0.6667, 0.6667, 0.2606], ["H", 0.6667, 0.1667, 0.2606], ["H", 0.8333, 0.5, 0.2606], ["H", 0.0, 0.8333, 0.2606], ["H", 1.0, 0.3333, 0.2606], ["O", 0.3002, 0.5753, 0.7446], ["O", 0.5116, 0.6156, 0.9112], ["Zn", 0.0287, 0.1756, 0.8394], ["Zn", 0.5927, 0.4465, 0.7306], ["Zn", 0.4989, 0.91, 0.7869], ["Zn", 0.1644, 0.1614, 0.6609], ["Zn", 0.3331, 0.4794, 0.7778], ["O", 0.1204, 0.9844, 0.7567], ["Zn", 0.7492, 0.7431, 0.7243], ["O", 0.883, 0.3478, 0.9112], ["Zn", 0.2009, 0.1602, 0.779], ["Zn", 0.8139, 0.7225, 0.873], ["O", 0.0051, 0.024, 0.9596], ["O", 0.0658, 0.6094, 0.6984], ["O", 0.8227, 0.172, 0.6488], ["O", 0.043, 0.1594, 0.799], ["O", 0.7353, 0.2418, 0.8609], ["O", 0.5738, 0.6067, 0.7418], ["O", 0.7946, 0.3133, 0.6966], ["Zn", 0.2062, 0.8833, 0.7666], ["Ti", 0.4512, 0.6095, 0.8421], ["O", 0.1311, 0.0075, 0.9138], ["Ti", 0.7235, 0.007, 0.7293], ["O", 0.3051, 0.832, 0.7917], ["Ti", 0.6947, 0.0714, 0.8313], ["O", 0.6703, 0.4021, 0.8088], ["O", 0.5097, 0.1935, 0.6899], ["Zn", 0.6596, 0.567, 0.8163], ["O", 0.8273, 0.7366, 0.8089], ["O", 0.5123, 0.4888, 0.6447], ["O", 0.8618, 0.192, 0.9608], ["O", 0.5435, 0.0002, 0.9613], ["Zn", 0.8249, 0.409, 0.8333], ["Zn", 0.6548, 0.6515, 0.6653], ["O", 0.1756, 0.4967, 0.9181], ["O", 0.5145, 0.5046, 0.9608], ["O", 0.1547, 0.8003, 0.9591], ["O", 0.1184, 0.6889, 0.7513], ["O", 0.5737, 0.109, 0.8026], ["O", 0.6653, 0.8203, 0.9571], ["O", 0.0436, 0.1891, 0.7454], ["O", 0.3507, 0.7047, 0.6463], ["O", 0.7451, 0.062, 0.9103], ["O", 0.6584, 0.489, 0.6894], ["Zn", 0.788, 0.8665, 0.7921], ["Ti", 0.9878, 0.2782, 0.7813], ["O", 0.1466, 0.823, 0.648], ["O", 0.1346, 0.307, 0.6462], ["Ti", 0.6323, 0.1629, 0.6726], ["O", 0.335, 0.7895, 0.9112], ["O", 0.6557, 0.3157, 0.9613], ["Ti", 0.8597, 0.1951, 0.8861], ["O", 0.311, 0.18, 0.9599], ["Zn", 0.0, 0.339, 0.6671], ["Zn", 0.1707, 0.6721, 0.6627], ["Zn", 0.5046, 0.3184, 0.942], ["O", 0.3708, 0.2123, 0.8017], ["Ti", 0.1261, 0.5416, 0.7271], ["Zn", 0.0014, 0.8074, 0.9348], ["O", 0.6133, 0.6274, 0.8586], ["Zn", 0.3681, 0.8407, 0.8708], ["O", 0.8287, 0.6654, 0.6478], ["Ti", 0.5327, 0.1588, 0.8741], ["O", 0.6592, 0.9179, 0.8087], ["O", 0.0304, 0.2087, 0.9128], ["O", 0.9883, 0.4946, 0.6473], ["O", 0.479, 0.5686, 0.8058], ["Ti", 0.2197, 0.3062, 0.719], ["Ti", 0.0142, 0.3541, 0.9392], ["Zn", 0.9608, 0.7033, 0.8303], ["Zn", 0.6743, 0.1699, 0.9408], ["O", 0.9776, 0.4067, 0.7495], ["O", 0.3497, 0.4372, 0.8583], ["Ti", 0.1615, 0.9955, 0.8749], ["O", 0.8585, 0.2515, 0.8076], ["O", 0.8193, 0.9138, 0.7513], ["Zn", 0.1924, 0.3666, 0.8891], ["Ti", 0.7863, 0.3402, 0.7353], ["O", 0.8375, 0.0725, 0.8539], ["Ti", 0.0037, 0.0194, 0.73], ["O", 0.3441, 0.2001, 0.6459], ["O", 0.0465, 0.3394, 0.8614], ["O", 0.3343, 0.6653, 0.961], ["O", 0.0131, 0.848, 0.8594], ["O", 0.1454, 0.1267, 0.7026], ["Zn", 0.8171, 0.4869, 0.6668], ["Ti", 0.5043, 0.8351, 0.6704], ["Zn", 0.1333, 0.5084, 0.8398], ["O", 0.1649, 0.3244, 0.9604], ["Zn", 0.9734, 0.6814, 0.7261], ["O", 0.5939, 0.2828, 0.751], ["O", 0.3268, 0.673, 0.8474], ["Ti", 0.1609, 0.1598, 0.9379], ["O", 0.151, 0.445, 0.7956], ["O", 0.5463, 0.1784, 0.9108], ["O", 0.6593, 0.8365, 0.6462], ["O", 0.6226, 0.0093, 0.6959], ["O", 0.8186, 0.788, 0.9117], ["O", 0.6543, 0.3158, 0.6457], ["Zn", 0.4834, 0.833, 0.9406], ["Ti", 0.6813, 0.6674, 0.9363], ["Zn", 0.8279, 0.0037, 0.941], ["O", 0.6015, 0.7497, 0.6957], ["O", 0.1721, 0.1468, 0.8571], ["O", 0.8263, 0.6814, 0.9604], ["O", 0.3793, 0.7517, 0.7005], ["O", 0.549, 0.9932, 0.8571], ["O", 0.0324, 0.5003, 0.9614], ["Ti", 0.5464, 0.2469, 0.7898], ["O", 0.8281, 0.5556, 0.8606], ["Ti", 0.4734, 0.7009, 0.728], ["O", 0.809, 0.5138, 0.7384], ["Zn", 0.9928, 0.8291, 0.6662], ["Zn", 0.8316, 0.0076, 0.6624], ["Ti", 0.5048, 0.4663, 0.8907], ["Zn", 0.3529, 0.2664, 0.8399], ["Zn", 0.348, 0.5081, 0.942], ["O", 0.5542, 0.8642, 0.7488], ["O", 0.9914, 0.991, 0.6469], ["O", 0.5188, 0.9968, 0.6477], ["O", 0.3106, 0.328, 0.754], ["Zn", 0.8498, 0.5004, 0.8991], ["O", 0.9375, 0.8176, 0.7084], ["O", 0.0201, 0.5742, 0.8205], ["O", 0.7705, 0.1592, 0.7496], ["Zn", 0.1573, 0.6338, 0.7891], ["O", 0.5061, 0.3094, 0.8656], ["O", 0.3817, 0.367, 0.6975], ["O", 0.3397, 0.3352, 0.9122], ["Ti", 0.4882, 0.3398, 0.6705], ["O", 0.1301, 0.3991, 0.7033], ["O", 0.0294, 0.6616, 0.9123], ["O", 0.3299, 0.0053, 0.8687], ["O", 0.8652, 0.0246, 0.7034], ["Ti", 0.1759, 0.6733, 0.9325], ["O", 0.6568, 0.4932, 0.9123]]}, "definitions": "The barrier for holes is the channel's valence edge less the insulator's, and that for electrons is the insulator's conduction edge less the channel's. By our own rule, the glass's valence edge passes over one filled level for every 20 anions, which in oxides usually puts it 0.2 to 0.7 eV under the highest, and with nitrogen can put it further. Its conduction edge passes over up to as many empty levels that are spread over fewer than ten atoms.", "run_times": ["r²SCAN and HSE06 on the channel's crystal (4 atoms): 11 s on 16 vCPUs (Intel Xeon).", "melt, quench and vibrations of the glass with PET-MAD, 6 runs (120 atoms): 2,623 to 2,769 s each on 4 vCPUs (AMD EPYC).", "r²SCAN relaxation of the glass in the DFT code, 6 runs (120 atoms): 228 to 1,535 s each on 16 vCPUs (AMD EPYC, Intel Xeon).", "levels of the glass in the DFT code, once with HSE06 and twice with dielectric-dependent PBE0, 6 runs (120 atoms): 412 to 1,030 s each on 16 vCPUs (AMD EPYC, Intel Xeon).", "melt and quench of the insulator on the channel with PET-MAD, 10 runs (304 atoms): 596 to 3,582 s each on 16 vCPUs (AMD EPYC, Intel Xeon).", "r²SCAN relaxation of the stack in the DFT code, 10 runs (394 atoms): 591 to 1,697 s each on 16 vCPUs (Intel Xeon)."]}